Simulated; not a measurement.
{"step": "(CH3)3CNH2* → CH3C(CH2)(CH3)NH2* + H*", "covered_by": "Cl*, 7 in the cell, or 6.8 a nm²", "face": "Ir(111)", "about": "Part of a network of reactions for the thermal atomic layer deposition of Ir on itself. The slab was cut from the crystal at rev-vdW-DF2's lattice (a = 3.859 Å), and is 11.1 Å thick, with its lowest 67% of atoms held. In rev-vdW-DF2's tests of this slab with Cl, CO and an adatom, a finer k-mesh than the energies' moved an energy of adsorption by up to 0.02 eV (1.0%), a wider cell (where the site was the same) by 0.05 eV (2.3%), and more held layers by 0.06 eV (2.9%), where the percentages are of those energies' mean size.", "method": "Plane-wave PAW DFT in our DFT code. rev-vdW-DF2 made the structures and vibrations, from starts that learned potentials proposed, and r²SCAN+rVV10, optB88-vdW and RPBE are single points on those structures. optB88-vdW is close kin to rev-vdW-DF2, so their agreement shows little. RPBE has no dispersion, so it binds large fragments too weakly, to the slab and to each other. A star marks what is adsorbed. Energies are electronic, with no zero-point energy unless they say so. PET-MAD ran with D3 dispersion. The slab is Ir96, with its lowest 64 atoms held, in a cell of 1.03 nm² by 30 Å, with a dipole correction. Its k-mesh is 2×2 shifted for structures and 3×3 shifted for energies, which are extrapolated from a Gaussian smearing of 0.2 eV. Each energy had a search for lower electronic states. rev-vdW-DF2's also tested for a magnet, and the other methods have spin only where it found one. In a bond or a structure the slab's atoms are marked (s) and the layer's (l), and z is from the slab's highest atom under the layer alone. Atoms count as bonded within 1.22 times the sum of their covalent radii plus 0.1 Å, and hollows of different stacking aren't told apart. Wavenumbers are with the slab held still, so by the reduced mass the stretch of a bond to one of its atoms is too low, by up to about half where that atom is much the lighter. The layer is held still too, so the stretch of a heavy atom's bond to one of its light atoms can be several times too low. The layer's copies are spectators, and whatever the equation names is added to them. Every structure has that same count, which stay whole on the slab but are arranged anew, and its energy is taken against the layer alone, as its own search arranged it, which needn't be the lowest way. What is added can squeeze the spectators into the rest of a small cell, which can cost more than on a wide face at this coverage. Only a metal atom that is added, bare or in a complex, may bond to spectators, and not if one of its ligands is their like. Any other bond to one counts as another species, and so as another step. Whether such a layer would form, or last at a process's temperature, isn't tested here. Each reactant and product is at its lowest found, in a cell of its own with the whole layer.", "the_layer_alone_in_rev-vdW-DF2": {"copies_by_their_bonds": {"Cl to 2 Ir": 4, "Cl to 3 Ir": 2, "Cl to 1 Ir": 1}}, "search": "The learned potential PET-MAD began 18 scans and 40 guesses with the bonds half made, tried tops in 64 further arrangements of the spectators, and refined the lowest. DFT tried 3 of its lowest paths, and a lower one may exist. Moves between sites, of the spectators too, are taken to be faster than the step.", "known_errors": ["Against 15 barriers of small molecules on Ru, Rh, Ir and NiAl, derived from measurements (three are those of functionals that match molecular beams, one of them RPBE), the mean absolute error was 0.41 eV (46% of the mean size) in rev-vdW-DF2, 0.50 (55%) in r²SCAN+rVV10, 0.35 (39%) in optB88-vdW and 0.16 (18%) in RPBE. On average rev-vdW-DF2 put the 7 from the gas 0.56 eV (77%) too low, the 5 splittings on the surface 0.29 eV (31%) too low and the 3 recombinations 0.28 eV (22%) too high. In rev-vdW-DF2, 29 differences between them of over 0.2 eV (0.87 on average) were 58% off, and 86% had the right sign. So rev-vdW-DF2 missed our pass mark (0.2 eV and 25%, with differences under 50% off and 85% right in sign). RPBE met it. Trends between faces are barely tested. No measured case had a halogen, a precursor or a large ligand, or was on Mo or a silicide.", "That check is of clean faces. Among spectators only two values were checked, water's binding among O on Ru and CO's barrier to burning among O on Rh (with 0.44 of a layer, against the measured 0.5), and the mean absolute error was 0.18 eV (20% of the mean size) in rev-vdW-DF2, 0.33 (37%) in r²SCAN+rVV10, 0.18 (21%) in optB88-vdW and 0.27 (30%) in RPBE. These are too few for a pass.", "A lower arrangement may exist. A fragment that is no step's reactant has seldom had such a start.", "Of 161 random states and tops on covered faces, a search twice as long from another seed found one lower by over 0.1 eV for 29 (18%), by 1.12 eV at most, and only a higher one for 25. It found one for 1 of the 2 that had none.", "In 14 random cases with no spin in the narrower cells, VASP's r²SCAN+rVV10 gave the saddles' heights over their two ends within 0.008 eV of this program's on average (1.0% of their mean size), and 0.04 eV at worst."], "outcome": "The top is a saddle that was converged on DFT's forces, with a negative curvature along its mode. DFT relaxations from its two sides gave the structures before and after it. Those could stop at 0.05 eV/Å, so either may be a shelf and no true minimum.", "top_above_the_reactants_eV": {"covered": {"rev-vdW-DF2": 0.63, "r²SCAN+rVV10": 0.59, "optB88-vdW": 0.73, "RPBE": 0.85, "range": "0.26 eV, 37% of their mean size (0.14 eV without RPBE)"}, "clean": {"rev-vdW-DF2": 0.63, "r²SCAN+rVV10": 0.56, "optB88-vdW": 0.75, "RPBE": 0.9}}, "top_above_the_free_molecule_eV": {"covered": {"rev-vdW-DF2": -0.78, "r²SCAN+rVV10": -1.02, "optB88-vdW": -0.85, "RPBE": 1.13, "range": "2.15 eV, 228% of their mean size (0.24 eV without RPBE)", "signs": "differ, but only by RPBE's"}, "clean": {"rev-vdW-DF2": -0.94, "r²SCAN+rVV10": -1.27, "optB88-vdW": -0.87, "RPBE": 0.47}}, "rise_of_the_top_from_the_clean_face_eV": {"rev-vdW-DF2": 0.16, "r²SCAN+rVV10": 0.25, "optB88-vdW": 0.02, "RPBE": 0.66, "range": "0.64 eV, 235% of their mean size (0.23 eV without RPBE)", "signs": "too near zero to tell"}, "rates": {"about": "By transition-state theory, at kT/h over the highest in free energy of the top and the two sides, with no tunnelling, diffusion or count of equivalent paths. Where two fragments meet, a constant is per site, and is to be multiplied by both coverages. The adsorbate's atoms vibrate harmonically on a rigid slab, with imaginary modes and those under 50 cm⁻¹ raised to that, which understates the entropy of what is loosely bound. They leave out the layer's own vibrations and the entropy of its arrangements. The products apart have no energy here, so no rise to them is counted.", "°C": [200, 300, 400], "forward": {"rev-vdW-DF2_zero_point_change_to_the_top_eV": -0.12, "rev-vdW-DF2_prefactor_over_the_top_at_300_°C_per_s": "2.1e+12", "log10_rate_constant_per_s": {"rev-vdW-DF2": [6.9, 7.8, 8.5], "r²SCAN+rVV10": [7.3, 8.2, 8.8], "optB88-vdW": [5.8, 7.0, 7.8], "RPBE": [4.5, 5.9, 6.9], "range": [2.8, 2.3, 1.9], "range_without_RPBE": [1.5, 1.2, 1.0]}}, "from_the_gas": {"about": "Of an ideal gas that is trapped at every collision, and then either leaves or takes this step, on 15 sites a nm². It assumes a free way to where the path begins, which may be a ready hole in the layer, so the real chance may be orders of magnitude lower.", "collisions_per_site_and_s_at_10_Pa": [9400.0, 8600.0, 7900.0], "log10_chance_per_collision_if_the_way_in_is_free": {"rev-vdW-DF2": [0.0, 0.0, -0.2], "r²SCAN+rVV10": [0.0, 0.0, 0.0], "optB88-vdW": [0.0, 0.0, -0.1], "RPBE": [-17.7, -15.7, -14.2], "range": [17.7, 15.7, 14.2], "range_without_RPBE": [0.0, 0.0, 0.2]}}}, "in_rev-vdW-DF2": {"apart": {"(CH3)3CNH2*": "N to 1 Ir", "H*": "H to 1 Ir"}, "along_the_path": {"before": {"eV_against_the_top_on_the_structures_mesh": -0.62, "parting_C10–H12_Å": 1.11, "bonded": "N to 1 Ir"}, "top": {"eV_against_the_top_on_the_structures_mesh": 0.0, "parting_C10–H12_Å": 1.57, "bonded": "C to 1 Ir; H to 1 Ir; N to 1 Ir"}, "after": {"eV_against_the_top_on_the_structures_mesh": -0.32, "parting_C10–H12_Å": 2.36, "bonded": "C to 1 Ir; H to 3 Ir; N to 1 Ir"}}, "at_the_top": {"bonds_to_the_slab_Å": {"C10–Ir(s)": [2.25], "H12–Ir(s)": [1.61], "N14–Ir(s)": [2.13]}, "own_bonds_Å": {"C1–C5": 1.54, "C5–C6": 1.52, "C5–C10": 1.52, "C5–N14": 1.5}, "bader_charge_e": 0.38, "bader_charges_e": {"C1": 0.01, "C5": 0.32, "C6": 0.0, "C10": -0.12, "N14": -0.97}, "work_function_eV": {"the_layer_alone": 5.58, "with_it": 5.1}, "wavenumbers_cm-1": "714i 96 138 174 210 242 257 262 297 328 389 418 438 551 603 731 767 796 878 908 946 981 1067 1091 1149 1181 1211 1264 1323 1347 1359 1366 1377 1410 1439 1447 1554 2050 2708 2940 2952 2998 3009 3023 3039 3056 3084 3170", "to_the_nearest_spectators_Å": ["H15–Cl(l) 2.05", "H16–Cl(l) 2.17", "H11–Cl(l) 2.41"], "structure_Å": "C1 0.00 0.00 4.34; H2 0.21 0.86 4.98; H3 -0.82 -0.58 4.80; H4 0.90 -0.63 4.29; C5 -0.41 0.48 2.93; C6 -1.64 1.35 3.05; H7 -2.02 1.67 2.04; H8 -1.41 2.28 3.59; H9 -2.47 0.83 3.54; C10 0.79 1.19 2.32; H11 1.66 0.52 2.32; H12 0.33 2.39 1.42; H13 1.07 2.05 2.94; N14 -0.71 -0.75 2.12; H15 -0.06 -1.51 2.40; H16 -1.66 -1.08 2.37; Ir(s) 0.77 1.56 0.11; Ir(s) -0.61 -0.78 0.00; Cl(l) 0.89 -3.32 2.35; Cl(l) -3.83 -1.11 2.27; Cl(l) 3.81 1.61 2.32"}}, "notes": ["In RPBE the reactant lies above the free molecule at this structure, so barriers and rates from that state mean little there."], "doubts": ["The barrier to getting through the layer from the gas has no estimate here, and may be what limits this step."], "run_times": ["a search for a fragment's layers with the learned potential PET-MAD (112 atoms): 2,053 s on 16 vCPUs (AMD EPYC).", "anneals by molecular dynamics, and relaxations with a learned potential, and not DFT (103 atoms): 109 s on one shared H100.", "relaxations with a learned potential, and not DFT (103 atoms): 1 s on one shared H100.", "rev-vdW-DF2 relaxation of a slab in our DFT code, 4 runs (103 atoms): 81 to 131 s each on 16 vCPUs (AMD EPYC).", "rev-vdW-DF2 single point on a slab in our DFT code, with a search for lower electronic states, 4 runs (103 to 119 atoms): 47 to 955 s each on 16 vCPUs (AMD EPYC, Intel Xeon).", "a search for a fragment's poses with the learned potential PET-MAD (112 atoms): 817 s on 16 vCPUs (AMD EPYC).", "a search for a step's saddles with the learned potential PET-MAD, 2 runs (112 to 119 atoms): 965 to 1,161 s each on 16 vCPUs (AMD EPYC).", "a search for a fragment's poses among spectators with the learned potential PET-MAD (119 atoms): 412 s on 16 vCPUs (AMD EPYC).", "rev-vdW-DF2 search for a saddle and its ends in our DFT code, with the learned potential PET-MAD choosing the steps (119 atoms): 1,266 s on 16 vCPUs (AMD EPYC).", "r²SCAN+rVV10 single point on a slab in our DFT code, with a search for lower electronic states, 2 runs (103 to 119 atoms): 290 to 347 s each on 16 vCPUs (AMD EPYC).", "optB88-vdW single point on a slab in our DFT code, with a search for lower electronic states, 2 runs (103 to 119 atoms): 98 to 116 s each on 16 vCPUs (AMD EPYC).", "RPBE single point on a slab in our DFT code, with a search for lower electronic states, 2 runs (103 to 119 atoms): 77 to 99 s each on 16 vCPUs (Intel Xeon).", "rev-vdW-DF2 force constants of an adsorbate by finite differences in our DFT code, 3 runs (119 atoms): 809 to 1,190 s each on 16 vCPUs (AMD EPYC)."]}